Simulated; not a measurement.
{"material": "amorphous As₂₈Ge₂₃Se₃₂S₁₇", "nominal_atomic_percent": {"As": 28.0, "Ge": 23.0, "S": 17.0, "Se": 32.0}, "how_its_cells_were_made": "A learned potential (a NEP) cooled 6 melts of about 100 atoms (starting temperature 1200 K) at 0.7 K/ps, under 0.3 GPa, and another, PET-MAD, annealed them. VASP, in r²SCAN+rVV10 without spin, then relaxed each glass's atoms and volume at 0 K. The melts were cooled under a load, which was chosen to bring six trial glasses near their measured densities. So fast a quench leaves more disorder than a real glass has, and the composition may really crystallise or unmix.", "cells": 6, "density": {"method": "The volume that VASP's r²SCAN+rVV10 gave after the learned potential's quench.", "known_error": "It was about 4% under the measured density in 32 chalcogenide glasses and films.", "g_per_cm3": 4.01}, "thermal_conductivity": {"method": "Calculated by the harmonic theory of Allen and Feldman, in r²SCAN+rVV10 without spin, by our plane-wave PAW DFT code. That relaxed each cell's atoms again at its volume, to 0.003 eV/Å, and found its force constants by perturbation theory, at 300 eV and Γ. They were interpolated to 4×4×4 wavevectors, with the long-ranged forces of the Born charges. Those forces are left out in cell 2, where the filled and empty levels at that k-point, which may be a defect's, lie within 0.5 eV, and the levels there are smeared by 0.05 eV. A mode's diffusivity sums its couplings to the others by the heat flux, and we gave that sum's delta function a Gaussian's standard deviation of 0.47 to 0.5 meV, which is four spacings of the lower half of the modes. The modes have Bose–Einstein statistics, and the structure is frozen at every temperature. Anharmonicity, the long free paths of sound waves, any electrons' heat and a film's interfaces are left out.", "known_error": "It usually reads low, and it failed its check on changes. For about 35 chalcogenide glasses and films at room temperature, it gave a median of about 0.75 of the measured value, and 0.6 to 1.15 for eight in ten. Most bulk selenides read about 0.7, as did Ge₂Sb₂Te₅, the best-measured film, while one laboratory's films and two Te-rich glasses mostly read high. It followed the changes among bulk Ge–Ga–Se glasses, but among like tellurides it did worse than assuming none. Other temperatures are unchecked, and many such glasses soften or crystallise below 600 K.", "numerical_tests": "In tests on about ten chalcogenide cells, another k-point moved the value at 300 K by up to 4%, and the recommended 500 eV by about 1% at most. Leaving out the Born charges' forces lowered it by 2 to 6%. VASP's force constants, with our own sum, gave 7% more in one cell. Twice the atoms moved GeSe₂'s by −1 ± 3%.", "at_300_k_w_per_m_k": 0.157, "its_standard_error_over_the_cells": 0.008, "by_cell_at_300_k_w_per_m_k": {"1": 0.17, "2": 0.177, "3": 0.167, "4": 0.138, "5": 0.13, "6": 0.158}, "thermal_diffusivity_at_300_k_mm2_per_s": 0.115, "by_temperature_w_per_m_k": {"100 K": 0.139, "150 K": 0.149, "200 K": 0.153, "250 K": 0.155, "300 K": 0.157, "400 K": 0.158, "500 K": 0.159, "600 K": 0.159}}, "minimum_thermal_conductivity": {"method": "Cahill and Pohl's formula, for comparison, with the speeds of sound from Voigt's averages of VASP's r²SCAN+rVV10 elastic constants. For those a learned potential proposed how the ions follow a strain.", "known_error": "It reads high. For about 35 chalcogenides, the value at 300 K was a median 1.3 times the measured one, and 1.1 to 2.1 for eight in ten. Such cells' Young's moduli average about 14% under the measured ones, so the speeds are probably a little low.", "longitudinal_and_transverse_speeds_km_per_s": [2.54, 1.42], "at_300_k_w_per_m_k": 0.32, "at_high_temperature_w_per_m_k": 0.32}, "thermodynamics": {"method": "Our harmonic sums over the same r²SCAN+rVV10 modes of our DFT code, at constant volume.", "known_error": "They weren't checked against measurements. They leave out anharmonicity, expansion, the glass transition and the configurational entropy.", "heat_capacity_j_per_g_k": {"100 K": 0.229, "150 K": 0.284, "200 K": 0.313, "250 K": 0.329, "300 K": 0.339, "400 K": 0.35, "500 K": 0.355, "600 K": 0.358}, "vibrational_entropy_at_300_k_j_per_k_and_mole_of_atoms": 37.1, "zero_point_energy_mev_per_atom": 31.7}, "vibrations": {"method": "Our sums over the same harmonic r²SCAN+rVV10 modes and Allen–Feldman diffusivities of our DFT code, with the cells pooled. A participation ratio is 1 where all atoms share a mode's energy equally.", "known_error": "They weren't checked against measurements. In four cells of various glasses, VASP's wavenumbers agreed within about 5 cm⁻¹ (root mean square). So small a cell describes the lowest band poorly, and overstates a localised mode's participation ratio.", "columns": ["per cent of the modes", "their mean diffusivity in mm²/s", "per cent of the conductivity at 300 K", "their mean participation ratio at Γ", "per cent of the infrared intensity at Γ, by the Born charges of cells 1, 3, 4, 5 and 6"], "by_wavenumber_per_cm": {"0 to 50": [11.9, 0.346, 38.6, 0.45, 1.0], "50 to 100": [22.1, 0.182, 37.4, 0.44, 3.7], "100 to 150": [16.7, 0.095, 14.4, 0.36, 5.9], "150 to 200": [8.4, 0.031, 2.3, 0.15, 7.5], "200 to 250": [15.7, 0.023, 3.0, 0.14, 19.1], "250 to 300": [12.7, 0.026, 2.7, 0.13, 18.9], "300 to 350": [5.0, 0.018, 0.7, 0.06, 17.6], "350 to 400": [6.0, 0.019, 0.8, 0.06, 22.0], "400 to 450": [1.4, 0.005, 0.0, 0.04, 4.4]}}, "dielectric_response": {"method": "Perturbation theory in r²SCAN+rVV10 by our DFT code, on one shifted k-point, with the ions' part from the harmonic modes at Γ. One soft mode can dominate that part in a cell, so these are medians over cells 1, 3, 4, 5 and 6.", "known_error": "These weren't checked against measurements, and defect levels in a quenched cell's gap can inflate them. In 99 chalcogenide cells the electronic constant was a median 6% above that of a method in VASP, and the static one 9%. In cell 3, the program warned that the k-points may be too few for this response.", "electronic_dielectric_constant": 7.54, "static_dielectric_constant": 10.6, "mean_born_charges_e": {"As": 0.48, "Ge": 2.35, "S": -1.65, "Se": -1.26}}, "run_times": ["r²SCAN+rVV10 relaxation, perturbation theory with a field and Allen–Feldman sums in our DFT code, 5 runs (100 atoms): 877 to 1,125 s each on 16 vCPUs (AMD EPYC).", "r²SCAN+rVV10 relaxation, perturbation theory and Allen–Feldman sums in our DFT code (100 atoms): 765 s on 16 vCPUs (AMD EPYC)."]}